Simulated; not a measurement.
{"formula": "Sr3Zn11", "space_group": "Immm", "property": "optical response and colour of a metal", "method": {"name": "r²SCAN", "program": "dft", "known_error": "In our tests on 21 metals, its reflectance near 633 nm missed the measured one by 4 percentage points in the median, but by 19 to 28 in copper, TiN and AuAl₂, and in an earlier test by 38 in VN."}, "notes": ["The spectrum is that of independent particles, without local fields or spin–orbit coupling. The free electrons' damping isn't calculated, but taken as 0.1 eV. The transitions between bands are smeared by 0.1 eV, and their lifetimes, which would smooth peaks and dips, are left out.", "A reflectance is a flat surface's at normal incidence, and the colour is that of its mirror reflection in daylight. They and ε are means over polarisations. The film is free-standing and has that mean ε, and the sunlight is AM1.5G. The sphere is far smaller than the wavelength, and a value for a range is a mean over photon energy.", "The lowest plasmon is taken as the first energy at which ε₁ rises through zero with an ε₂ under 2, or under 5 if that zero is sharp. The strongest peak of energy loss can lie far higher. Over 8 eV ε₁ often grazes zero, so the plasmon can be many eV wide, and another zero could have counted. Its energy hasn't been tested against measurement."], "structure": {"cell": {"a": 4.445, "b": 9.289, "c": 13.396}, "sites": [["Sr", "2a", 0, 0, 0], ["Sr", "4i", 0, 0, 0.2972], ["Zn", "2d", 0.5, 0, 0.5], ["Zn", "4h", 0, 0.1924, 0.5], ["Zn", "8l", 0, 0.2868, 0.1271], ["Zn", "8l", 0, 0.352, 0.3377]], "relaxed_in": "r²SCAN", "starting_structure": "a calculated one from the Alexandria database"}, "values": {"unscreened_plasma_energy_of_free_electrons_eV": 4.15, "least_unscreened_plasma_energy_over_polarisations_eV": 3.75, "polarisation_of_plasmon_and_onset": "along a", "lowest_plasmon_eV": 11.08, "interband_onset_eV": null, "reflectance_percent": {"450 nm": 68, "550 nm": 66, "633 nm": 68, "650 nm": 69}, "permittivity_at_633_nm": {"ε1": -12, "ε2": 18}, "interband_ε2": {"0.5 eV": 101, "0.75 eV": 79, "1 eV": 50, "1.25 eV": 38, "1.5 eV": 29, "2 eV": 17, "3 eV": 8.9, "5 eV": 3.8}, "plasmonic_quality_−ε1/ε2_at_633_nm": 0.69, "colour_CIELAB": {"L*": 85, "a*": 0, "b*": -2, "C*": 2}, "sunlight_absorbed_by_an_opaque_piece_percent": 29, "daylight_through_a_10_nm_film_percent": 23, "width_of_hyperbolic_range_eV": 0.0, "absorption_of_a_small_sphere_in_water_um2_per_um3": {"400 to 700 nm": 16, "700 to 1350 nm": 3.6}, "mean_interband_ε2_from_800_to_2500_nm": 56}, "ground_state": {"method": "r²SCAN", "program": "dft", "energy_above_hull_meV_per_atom": 42, "magnetic_order": "none"}, "notes_on_the_results": {"notes": ["The free electrons' plasma energy is 4.15 eV (4.7 along a, 3.8 along b and 4.0 along c). The plasmon is given for light polarised along a, where the crystal conducts best. With the transitions between bands, the lowest plasmon lies at 11.08 eV, where that polarisation's ε₁ rises through zero and ε₂, with the free electrons' part, is 0.70.", "For light polarised along a, the ε₂ of the transitions between bands is already over 1 at 0.3 eV, the lowest energy that is looked at, so no onset is given. A clear window, in which it stays under 1 just above the plasmon, is looked for only where the plasmon lies under 5 eV.", "At 633 nm, by axis, ε is −12 + 17i along a, −17 + 19i along b and −8.1 + 17i along c. Depending on the polarisation, it reflects 68% along a, 73% along b and 62% along c, a contrast of 10 points by the unrounded values.", "The absorption of a small sphere of it in water has no strong, clear peak between 0.5 and 5 eV, but rises to 138 μm² per μm³ by 5 eV. The sphere's plasmon needs ε₁ near −3.5 and a small ε₂."]}, "run_times": {"this_property": ["r²SCAN single point with independent-particle optics (14 atoms, 288 k-points, 144-point k-mesh for the optics, 178 bands, k·p interpolation between the k-points): 61 s on 16 vCPUs (AMD EPYC)."]}}